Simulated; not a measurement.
{"formula": "MgVCu4Al2", "space_group": "P4/mmm", "property": "electric field gradients and quadrupole couplings", "method": {"name": "r²SCAN", "program": "dft", "known_error": "In our tests on 74 crystals, none a known magnet or with a U, 83 quadrupole couplings lay typically 10% from the measured ones, but small ones can be far off, and in four salts with nearly degenerate d orbitals Fe's Mössbauer splittings were mostly 1.6 to 3 times too large."}, "notes": ["The gradients are for atoms at rest. Vzz is the tensor's principal value of largest size. A coupling is the size of eQVzz/h, for the isotope's tabulated quadrupole moment Q (Stone, IAEA, INDC(NDS)-0833, 2021). A site's number counts its element's sites in the structure's order.", "At Mg, V, Al1 and Al2, a coarser mesh of k-points may change the gradient by up to a quarter, or by 0.04 × 10²¹ V/m² where it is small.", "The gradients are those of the magnetic state, whose order, uneven filling of the orbitals or slight distortion can give a site a gradient or an asymmetry that the structure's symmetry forbids. Where it makes a site's atoms differ, the largest is given. An NQR line leaves out the hyperfine field of that order, which would split it.", "The remaining notes are on the crystal's structure and ground state.", "r²SCAN can give a metal moments that are too large, or that the real one lacks, and can choose the wrong order."], "structure": {"cell": {"a": 4.176, "c": 6.125}, "sites": [["Mg", "1a", 0, 0, 0], ["V", "1d", 0.5, 0.5, 0.5], ["Cu", "4i", 0, 0.5, 0.2561], ["Al", "1b", 0, 0, 0.5], ["Al", "1c", 0.5, 0.5, 0]], "relaxed_in": "r²SCAN", "starting_structure": "a calculated one from the Open Quantum Materials Database"}, "values": {"sites": {"Mg": {"Vzz_1e21_V_per_m2": 0.35, "asymmetry": 0.27, "isotope": "25Mg", "quadrupole_coupling_size_MHz": 1.67, "highest_NQR_line_MHz": 0.493}, "V": {"Vzz_1e21_V_per_m2": 0.85, "asymmetry": 0.64, "isotope": "51V", "quadrupole_coupling_size_MHz": 1.07, "highest_NQR_line_MHz": 0.22}, "Cu": {"Vzz_1e21_V_per_m2": -1.7, "asymmetry": 0.26, "Vzz_axis": "at right angles to c", "isotope": "63Cu", "quadrupole_coupling_size_MHz": 9.03, "highest_NQR_line_MHz": 4.56}, "Al1": {"Vzz_1e21_V_per_m2": 1.08, "asymmetry": 0.13, "isotope": "27Al", "quadrupole_coupling_size_MHz": 3.81, "highest_NQR_line_MHz": 1.14}, "Al2": {"Vzz_1e21_V_per_m2": -0.62, "asymmetry": 0.13, "isotope": "27Al", "quadrupole_coupling_size_MHz": 2.21, "highest_NQR_line_MHz": 0.662}}}, "ground_state": {"method": "r²SCAN", "program": "dft", "energy_above_hull_meV_per_atom": 85, "magnetic_order": "antiferromagnetic"}, "notes_on_the_results": {"notes": ["By Löwdin's projections, Cu's d orbitals hold 9.74 electrons, and dxy + dx²−y² − (dxz + dyz)/2 − dz² is +0.01, with z along the axis of Vzz. These counts move charge from anions to cations, so they compare only between sites with like neighbours, and to about 0.03 electron. A positive imbalance makes Vzz more positive, but uneven p orbitals, which aren't counted, often outweigh it."]}, "run_times": {"this_property": ["r²SCAN single point with electric field gradients, 2 runs (16 atoms, spin-polarised): 36 s (400 k-points) and 54 s (880 k-points) on 16 vCPUs (AMD EPYC).", "r²SCAN single point (16 atoms, 400 k-points, spin-polarised): 38 s on 16 vCPUs (AMD EPYC).", "Together these used 34 vCPU-minutes."]}}